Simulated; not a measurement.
{"formula": "BaMgIn2Al", "space_group": "I-4m2", "property": "relaxed structure and formation energy", "method": {"name": "r²SCAN", "program": "dft", "known_error": "On alloys and other crystals with few anions or none in our tests, it missed measured formation enthalpies by 0.05 eV per atom and volumes by 1.5% on average. Its competing phases and elements may have used any of our builds. Put on one zero, their energies agreed within 0.13 meV per atom in nine of ten, but about one magnetic run in fifty ended in another state."}, "notes": ["A learned potential took the relaxation's first steps, and DFT finished it. No distortion of lower symmetry was looked for, except any that an order of spins or orbitals brings, so the crystal may be unstable against one.", "The hull is built from a list of measured and predicted phases of these elements, in the same method. Most of those were relaxed by a learned potential and then loosely by DFT, which in a few left the potential's cell as it was.", "The states at the Fermi level are averaged over about 0.1 eV.", "Our list of phases has no other structure of this formula, so none was compared."], "values": {"formation_energy_eV_per_atom": -0.409, "energy_above_hull_meV_per_atom": 17, "cohesive_energy_eV_per_atom": 2.84, "band_gap_eV": 0.0, "states_at_fermi_level_per_eV_per_atom": 0.32, "unenhanced_sommerfeld_coefficient_mJ_per_K2_per_mol_of_atoms": 0.76, "density_g_per_cm3": 4.98, "volume_Å3_per_atom": 27.92, "magnetic_order": "none", "dimensions_of_bonding": 3, "is_polar": false, "nearest_neighbours_Å": {"In–Al": 2.89, "Mg–In": 2.89, "Ba–In": 3.66}, "neighbours": {"Ba": "8 In at 3.66 Å, 4 Mg at 3.91 Å and 4 Al at 3.91 Å", "Mg": "4 In at 2.89 Å, 4 Al at 3.35 Å and 4 Ba at 3.91 Å [distorted cuboctahedron]", "In": "2 Mg at 2.89 Å, 2 Al at 2.89 Å, 1 In at 2.91 Å and 4 Ba at 3.66 Å", "Al": "4 In at 2.89 Å, 4 Mg at 3.35 Å and 4 Ba at 3.91 Å [distorted cuboctahedron]"}, "lowest_mixture_of_other_formulas": [{"formula": "Ba2Mg3In5", "space_group": "P-4m2", "share_of_atoms": 0.5, "formation_energy_eV_per_atom": -0.463, "structure_is_by_analogy": true}, {"formula": "BaAl4", "space_group": "I4/mmm", "share_of_atoms": 0.25, "formation_energy_eV_per_atom": -0.28, "structure_is_from": "the Materials Project"}, {"formula": "BaMgIn3", "space_group": "I-4m2", "share_of_atoms": 0.25, "formation_energy_eV_per_atom": -0.5, "structure_is_from": "the Materials Project"}], "energy_above_that_mixture_meV_per_atom": 17}, "structure": {"cell": {"a": 4.741, "c": 12.422}, "sites": [["Ba", "2a", 0, 0, 0], ["Mg", "2c", 0, 0.5, 0.25], ["In", "4e", 0, 0, 0.3827], ["Al", "2d", 0, 0.5, 0.75]], "relaxed_in": "r²SCAN", "before_relaxation": {"source": "a calculated one from the Alexandria database", "space_group": "I-4m2", "cell": {"a": 4.777, "c": 12.423}, "sites": [["Ba", "2a", 0, 0, 0], ["Mg", "2c", 0, 0.5, 0.25], ["In", "4e", 0, 0, 0.3824], ["Al", "2d", 0, 0.5, 0.75]]}}, "notes_on_the_results": {"notes": ["The formation energy is relative to bcc Ba, hcp Mg, tetragonal In and fcc Al.", "No moments survive from a start with parallel spins."]}, "run_times": {"relaxation_and_ground_state": ["The learned potential PET-MAD, first guess at the structure, which DFT may not use (5 atoms): 15 s on 4 vCPUs (AMD EPYC).", "r²SCAN single point, 4 runs (5 atoms): from 6 s (243 k-points, light settings) to 13 s (800 k-points) on 4 vCPUs (AMD EPYC), summing to 38 s.", "r²SCAN relaxation (5 atoms, 256 k-points, 4 steps): 11 s on 4 vCPUs (AMD EPYC).", "r²SCAN single point with band energies (5 atoms, 400 k-points, bands at 153 k-points): 16 s on 4 vCPUs (AMD EPYC).", "Together these used 5.3 vCPU-minutes."]}}